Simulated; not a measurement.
{"formula": "CaGdPt2", "space_group": "P4/mmm", "property": "plasma frequency and Fermi velocity", "method": {"name": "r²SCAN", "program": "The DFT code and BoltzTraP2 26.3.1", "known_error": "In our tests on 28 metals, its plasma frequencies missed the measured ones by 13% in the median and were mostly too high, most of all in the magnets Fe and FeSn, at 1.7 and 2.6 times the measured."}, "notes": ["BoltzTraP2 interpolated the bands from 450 irreducible k-points. The sums over the Fermi surface are at 300 K, without spin–orbit coupling. The plasma frequency is Drude's, unscreened. All electrons are taken to have one mean free path λ, which isn't calculated. Correlations that make electrons heavier are left out.", "These are the figures of the magnetic order that is given, and can change much with that order.", "The remaining notes are on the crystal's structure and ground state.", "r²SCAN can choose the wrong magnetic order in a metal."], "caution": "The crystal's structure or ground state is in some doubt; see the notes after the results.", "values": {"plasma_frequency_eV": 5.4, "rms_fermi_velocity_1e5_m_per_s": 7.96, "resistivity_times_mean_free_path_1e-16_ohm_m2": 14.4, "lowest_plasma_frequency_eV": 4.79, "highest_plasma_frequency_eV": 5.69, "resistivity_times_mean_free_path_along_best_axis_1e-16_ohm_m2": 13.0, "resistivity_times_mean_free_path_along_worst_axis_1e-16_ohm_m2": 18.5}, "structure": {"cell": {"a": 3.499, "c": 7.014}, "sites": [["Ca", "1a", 0, 0, 0], ["Gd", "1b", 0, 0, 0.5], ["Pt", "2h", 0.5, 0.5, 0.2657]], "relaxed_in": "r²SCAN", "starting_structure": "a calculated one from the Alexandria database"}, "ground_state": {"method": "r²SCAN", "program": "dft", "energy_above_hull_meV_per_atom": 33, "magnetic_order": "antiferromagnetic", "kind_of_order_is_decided_in_this_method": false}, "notes_on_the_results": {"notes": ["The plasma frequency is 5.69 eV in the ab plane and 4.79 along c, with a root mean square of 5.40. On their own k-mesh, these sums have 0.38 states per eV and atom at the Fermi level.", "The resistivity times λ is 13.0 × 10⁻¹⁶ Ω m² in the ab plane and 18.5 along c, with a harmonic mean of 14.4.", "The remaining notes are on the crystal's structure and ground state.", "The crystal lies 33 meV per atom above another structure of this formula, one built by analogy with a form of GdLuPt₂, in space group Pmn2_1.", "The magnetic order is undecided, since the lowest states are too close to rank with confidence."]}, "run_times": {"this_property": ["r²SCAN single point with band energies, 8 runs (16 atoms, 784 k-points, spin-polarised): from 68 s (bands at 84 k-points) to 4.3 min (bands at 320 k-points) on 16 vCPUs (Intel Xeon), summing to 20 min.", "BoltzTraP2, band interpolation and Boltzmann transport, 4 runs (16 atoms, 20 bands): from 22 s (42 irreducible k-points) to 34 s (198 irreducible k-points) on 4 vCPUs (AMD EPYC), summing to 1.8 min.", "Together these used 5.4 vCPU-hours."]}}